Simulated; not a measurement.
{"formula": "Li4SrCu3F12", "space_group": "Im-3", "property": "electric field gradients and quadrupole couplings", "method": {"name": "r²SCAN+U (U = 3 eV on Cu)", "program": "dft", "known_error": "In our tests on 74 crystals, none a known magnet or with a U, 83 quadrupole couplings lay typically 10% from the measured ones, but small ones can be far off, and in four salts with nearly degenerate d orbitals Fe's Mössbauer splittings were mostly 1.6 to 3 times too large."}, "notes": ["The gradients are for atoms at rest. Vzz is the tensor's principal value of largest size. A coupling is the size of eQVzz/h, for the isotope's tabulated quadrupole moment Q (Stone, IAEA, INDC(NDS)-0833, 2021).", "The gradients are those of the magnetic state, whose order, uneven filling of the orbitals or slight distortion can give a site a gradient or an asymmetry that the structure's symmetry forbids. Where it makes a site's atoms differ, the largest is given. An NQR line leaves out the hyperfine field of that order, which would split it.", "The remaining notes are on the crystal's structure and ground state.", "In our tests on five chlorides and bromides, the gap in r²SCAN with a U was up to 1.5 eV too narrow. We have tested no fluoride, whose gap may be several eV too narrow.", "r²SCAN+U can choose the wrong magnetic order, or give one to a crystal that really has none."], "caution": "The crystal's structure or ground state is in some doubt; see the notes after the results.", "structure": {"cell": {"a": 7.406}, "sites": [["Li", "8c", 0.25, 0.25, 0.25], ["Sr", "2a", 0, 0, 0], ["Cu", "6b", 0, 0.5, 0.5], ["F", "24g", 0, 0.1741, 0.3105]], "relaxed_in": "r²SCAN+U (U = 3 eV on Cu)", "starting_structure": "a calculated one from the Alexandria database"}, "values": {"sites": {"Li": {"Vzz_1e21_V_per_m2": 0.066, "asymmetry": 0.0, "isotope": "7Li", "quadrupole_coupling_size_MHz": 0.064, "highest_NQR_line_MHz": 0.032}, "Sr": {"Vzz_1e21_V_per_m2": 0.0}, "Cu": {"Vzz_1e21_V_per_m2": -16.2, "asymmetry": 0.13, "Vzz_axis": "along ⟨100⟩", "isotope": "63Cu", "quadrupole_coupling_size_MHz": 86.1, "highest_NQR_line_MHz": 43.2}, "F": {"Vzz_1e21_V_per_m2": 7.4, "asymmetry": 0.16}}}, "ground_state": {"method": "r²SCAN+U", "program": "dft", "energy_above_hull_meV_per_atom": 0, "magnetic_order": "ferromagnetic", "kind_of_order_is_decided_in_this_method": false}, "notes_on_the_results": {"notes": ["Among the atoms of Cu, Vzz lies along 3 different directions.", "By Löwdin's projections, Cu's d orbitals hold 9.17 electrons, and dxy + dx²−y² − (dxz + dyz)/2 − dz² is −0.75, with z along the axis of Vzz. These counts move charge from anions to cations, so they compare only between sites with like neighbours, and to about 0.03 electron. A positive imbalance makes Vzz more positive, but uneven p orbitals, which aren't counted, often outweigh it.", "The remaining notes are on the crystal's structure and ground state.", "The magnetic order is undecided, since the lowest states are too close to rank with confidence.", "The electrons with a U may settle in several states, and this is the lowest that a search found in this cell."]}, "run_times": {"this_property": ["r²SCAN+U single point with electric field gradients (20 atoms, 6×6×6 k-mesh, spin-polarised): 45 s on 4 vCPUs (Intel Xeon).", "r²SCAN+U single point (20 atoms, 6×6×6 k-mesh, spin-polarised): 50 s on 4 vCPUs (Intel Xeon).", "Together these used 6.3 vCPU-minutes."]}}